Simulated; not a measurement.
{"formula": "GeSi2As4", "space_group": "I-42m", "property": "lattice thermal conductivity", "of": {"temperature_K": 300}, "method": {"name": "the phonons' Boltzmann equation with three-phonon, four-phonon and isotope scattering, and wave-like tunnelling between branches, on forces from r²SCAN", "program": "The DFT code, phono3py 4.13 and FourPhonon 1.3, with our own scripts for the force constants", "known_error": "In our test of r²SCAN near 300 K on 44 crystals that are bonded in three dimensions, it lay typically 13% above single crystals' measured values and 50% above polycrystals', and one in ten was off by a factor of 2."}, "notes": ["Ge and Si are ordered here on sites with like surroundings, over which a real sample may mix them at random. The conductivity is the ordered model's. Scattering by disorder is left out, so the disordered alloy's may be several times lower, above all where it mixes unlike masses.", "The conductivity is a mean over directions, for the perfect lattice as it is at 0 K, whether or not that survives to this temperature.", "The force constants were fitted to the forces in 148 randomly displaced supercells, with Born charges found by perturbation theory with r²SCAN.", "The strongest bonds set the cubic forces' share, which says little of a loosely held atom.", "The carriers' medians are weighted by the heat that each mode carries, and that of the free path needn't be the product of the other two. These medians follow whichever modes still carry the heat, so more scattering can raise them.", "Branches are counted from the lowest at each wavevector.", "The phonons' mesh has 1,690 wavevectors, and a listed mode's share of the heat is that of all its equivalent wavevectors together. The modes nearest Γ also stand for the longer waves that the mesh misses, so their shares, and those of the lowest frequencies, depend on the mesh.", "The grains' walls are taken to scatter every phonon. The values by axis within one grain include tunnelling.", "Wavevectors q are in the reciprocal axes of the conventional cell."], "caution": "The crystal's structure or ground state is in some doubt; see the notes after the results.", "structure": {"cell": {"a": 5.351, "c": 10.92}, "sites": [["Ge", "2a", 0, 0, 0], ["Si", "4d", 0, 0.5, 0.25], ["As", "8i", 0.2219, 0.2219, 0.3837]], "relaxed_in": "r²SCAN", "starting_structure": "a calculated one from the Alexandria database"}, "values": {"conductivity_W_per_m_K": 15, "conductivity_by_axis_W_per_m_K": {"a": 16, "b": 16, "c": 14}, "isotopically_pure_conductivity_W_per_m_K": 15, "conductivity_in_100_nm_grains_W_per_m_K": 7.7, "conductivity_by_axis_within_one_100_nm_grain_W_per_m_K": {"a": 8.2, "b": 8.2, "c": 6.5}, "frequency_below_which_heat_is_carried_in_100_nm_grains_cm-1": {"50%": 83, "90%": 136}, "percent_of_heat_by_the_lowest_three_branches_in_100_nm_grains": 56, "lattice_thermal_diffusivity_mm2_per_s": 9.0, "isochoric_heat_capacity_MJ_per_m3_K": 1.67, "heat_carriers": {"median_free_path_nm": 90, "median_speed_km_per_s": 2.3, "median_lifetime_ps": 38, "percent_of_heat_capacity_that_carries_half_the_heat": 2.0}, "frequency_below_which_heat_is_carried_cm-1": {"50%": 57, "90%": 120}, "percent_of_heat_by_frequency_cm-1": {"0 to 20": 8, "20 to 40": 22, "40 to 60": 25, "60 to 80": 12, "80 to 100": 11, "100 to 120": 12, "120 to 140": 5, "over 140": 5}, "percent_of_heat_by_branch": {"1": 25, "2": 21, "3": 26, "4": 5, "5": 5, "6": 6, "7 to 21": 12}, "modes_that_carry_the_most_heat": [{"branch": 3, "at": "q = (1/13, 0, 0)", "equivalent_wavevectors": 4, "frequency_cm-1": 22, "speed_km_per_s": 4.5, "lifetime_ps": 280, "percent_of_heat": 3.8}, {"branch": 1, "at": "q = (1/13, 0, 1/5)", "equivalent_wavevectors": 8, "frequency_cm-1": 20, "speed_km_per_s": 2.5, "lifetime_ps": 300, "percent_of_heat": 2.7}, {"branch": 3, "at": "q = (1/13, 0, 1/5)", "equivalent_wavevectors": 8, "frequency_cm-1": 37, "speed_km_per_s": 4.4, "lifetime_ps": 86, "percent_of_heat": 2.4}, {"branch": 3, "at": "q = (0, 0, 1/5)", "equivalent_wavevectors": 2, "frequency_cm-1": 28, "speed_km_per_s": 4.5, "lifetime_ps": 210, "percent_of_heat": 2.0}, {"branch": 1, "at": "q = (1/13, 0, 0)", "equivalent_wavevectors": 4, "frequency_cm-1": 15, "speed_km_per_s": 3.0, "lifetime_ps": 270, "percent_of_heat": 1.7}, {"branch": 3, "at": "q = (1/13, 1/13, 1/5)", "equivalent_wavevectors": 8, "frequency_cm-1": 45, "speed_km_per_s": 4.7, "lifetime_ps": 58, "percent_of_heat": 1.5}, {"branch": 2, "at": "q = (1/13, 0, 0)", "equivalent_wavevectors": 4, "frequency_cm-1": 16, "speed_km_per_s": 3.3, "lifetime_ps": 190, "percent_of_heat": 1.4}, {"branch": 3, "at": "q = (2/13, 1/13, 1/5)", "equivalent_wavevectors": 16, "frequency_cm-1": 58, "speed_km_per_s": 4.1, "lifetime_ps": 39, "percent_of_heat": 1.3}], "heat_capacity_weighted_anharmonic_linewidth_percent_of_frequency": 0.48, "cubic_forces_at_classical_thermal_displacements_percent_of_harmonic": 15, "four_phonon_percent_of_heat_carrying_phonons_scattering": 6, "tunnelling_percent_of_conductivity": 0}, "ground_state": {"method": "r²SCAN", "program": "dft", "energy_above_hull_meV_per_atom": 70, "magnetic_order": "none"}, "notes_on_the_results": {"notes": ["The conductivity would be 6% higher without four-phonon scattering, and 1% lower in the relaxation-time approximation.", "Our own correction for the longest sound waves, which phono3py's mesh samples poorly, gives 9% of the conductivity.", "By the fitted force constants, the lowest optical mode at Γ is 97 cm⁻¹, moving the atoms mostly perpendicular to c, with 72% of its kinetic energy on As, 17% on Ge and 11% on Si; and the lowest mode of the waves that double the cell, at q = (1/2, 1/2, 0), is 49 cm⁻¹, with 66% of its kinetic energy on As and 26% on Ge. A mode can be low because its atoms are heavy, so these shares needn't show which atom is held most loosely.", "A separate calculation of its harmonic spectrum, by frozen waves, found no imaginary mode at its own wavevectors.", "The remaining notes are on the crystal's structure and ground state.", "In r²SCAN, a gap as narrow as this crystal's is often half the real one, or less."]}, "run_times": {"this_property": ["Drawing of randomly displaced supercells: 1 s on 4 vCPUs (Intel Xeon).", "r²SCAN single point, 152 runs: from 6 s (21 atoms, 32 k-points) to 66 s (28 atoms, 36 k-points) on 16 vCPUs, summing to 42 min.", "r²SCAN DFPT permittivity and Born charges with their ground state (7 atoms, 245 k-points, further k-points of its own for the field's response): 36 s on 16 vCPUs (AMD EPYC).", "phono3py and FourPhonon, phonon Boltzmann transport with three-phonon scattering and randomly sampled four-phonon processes, after a fit of force constants to given forces (7 atoms, 1,690 three-phonon q-points): 12 min on 16 vCPUs (AMD EPYC).", "Together these used 15 vCPU-hours."]}}